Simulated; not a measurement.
{"material": "amorphous SiO₂/largely crystalline HfO₂ with an oxide layer of 75% Ga and 25% Nd", "family": "dipole layers between amorphous silica and largely crystalline hafnia", "design": {"dopant": "Ga", "codopant": "Nd", "share": 25}, "added_cations_1e14_per_cm2": {"Ga": 5.44, "Nd": 1.81}, "method": "Learned potentials made this structure. NEP89 quenched the two films, and PET-MAD relaxed them, and then, with every mass set to 25 u, melted the middle of the stack at 5000 K, held it at 3200 K for 4.5 ps, cooled it to 1400 K in 9 ps and then to 100 K, and relaxed it. r²SCAN in our DFT code at 500 eV (PAW, Γ point, dipole correction) then relaxed it for up to 12 steps, towards 0.12 eV/Å. Atoms tagged 0 stayed where the potentials put them, and those tagged 2 moved as one body. The undoped stacks' and crystalline oxides' values were calculated beforehand in our DFT code, with the same PAW files. A threshold shift is the vacuum step of a blank, which is the same stack with a layer of HfO₂, less this stack's. The learned potential is poor for open 4f shells, so it melted La in place of Nd, and only the DFT relaxation tells the two apart. There Nd is trivalent, with its 4f electrons held in the core, so their levels are left out of the gap.", "check_against_measurements": "This method missed its check: for six elements, differences between mean shifts were 0.32 V off, where 0.25 was allowed and predicting no change gives 0.44. That supports a large change's direction, and not its size. The other quantities are unchecked. No measured shift was compared for Ga. No measured shift was compared for Nd.", "limits": "There is no silicon channel, gate metal or fixed charge, and the layer was put at the interface by hand. The potentials have no explicit long-range electrostatics. PET-MAD's energies favour large dipoles more than r²SCAN's do, so it probably exaggerates differences between layers. The slab's free faces can set its gap. The melt's height is fixed by an assumed volume for each oxide, which the added thickness mostly repeats.", "note": "This is one small glass. Its step scatters from glass to glass by 0.6 to 1.2 V, depending on the layer, so only the mean of many is a prediction. A state's shares are as our DFT code divides it among the atoms, and another division would give other shares.", "caution": "Some of these results are doubtful; see the notes after them.", "zero_of_the_shifts": "The blank only adds HfO₂ to HfO₂, which should shift nothing, yet its vacuum step lies 0.26 ± 0.05 V from that of the stack with no layer, for an unknown cause. So the zero of these shifts is unsure by about that much, and those from the blank were mostly more negative than the measured ones. This layer's mean shift is negative from the blank and positive from the stack with no layer, so the calculation doesn't show which way it moves a threshold.", "threshold_shift_of_all_cells_V": {"mean": -0.177, "standard_error": 0.075, "cells": 128, "mean_from_the_stack_with_no_layer": 0.088}, "r2SCAN": {"vacuum_step_hafnia_less_silica_eV": -1.383, "slab_gap_eV": 4.022, "highest_filled_state_shares": {"O": 0.95, "Si": 0.0, "Hf": 0.04, "Nd": 0.01, "Ga": 0.0}, "lowest_empty_state_shares": {"O": 0.49, "Si": 0.01, "Hf": 0.33, "Nd": 0.02, "Ga": 0.15}, "threshold_shift_V": -0.176, "largest_force_left_eV_per_angstrom": 0.067, "dopants": {"Ga": {"effective_coordination_number": 3.89, "oxygen_bond_angstrom": 1.861, "share_of_its_oxygens_on_Si": 0.26, "share_of_its_oxygens_on_Hf": 0.74}, "Nd": {"effective_coordination_number": 5.33, "oxygen_bond_angstrom": 2.426, "share_of_its_oxygens_on_Si": 0.18, "share_of_its_oxygens_on_Hf": 0.91}}, "Si_O_Si_bridges": 43, "oxygens_on_one_Si": 10, "O_O_bonds": 0}, "structure_from_the_learned_potentials": {"cell_angstrom": [10.5, 10.5, 29.0], "elements": "O O Si O O O O Si Si O O Si O O O Si O O Si Si Si O O Si O O O Si O O Si Si O O O O O Si Si O O O Si Si O O Si O O Si O O O O O O O O O Si O Si Si O O O O Si Si O O Si O Hf O Hf O Hf Hf O O Hf Hf O O O O Hf O O O O O O O Hf O Hf O Hf O Hf O O Hf O O Hf O O O Hf O Hf O O O O O Hf O O O Hf O O O O Hf Hf O Hf Hf Hf O O O Hf O O O O O Hf O O Nd Ga O O O O O O Ga O Ga O Ga Nd Ga Ga O O", "tags": "01110100010100111001001000001100110001001010111011101010000110101111011111221112112122221122211211111212211122222222111112111212122112122221122211111111111111111111", "positions_angstrom": [[2.293, 9.936, 7.244], [7.976, 0.492, 9.813], [8.465, 7.986, 11.366], [2.787, 5.242, 10.891], [10.026, 10.475, 7.449], [0.253, 5.033, 11.878], [7.614, 9.796, 6.14], [3.198, 8.731, 6.65], [0.568, 2.601, 8.717], [3.499, 0.988, 12.47], [9.346, 1.275, 5.352], [3.018, 9.94, 12.725], [1.461, 1.271, 8.725], [9.196, 4.045, 5.484], [5.679, 2.45, 12.397], [6.53, 6.76, 9.694], [6.076, 6.332, 13.215], [6.15, 9.936, 8.296], [1.002, 10.329, 8.144], [7.215, 2.641, 12.898], [3.392, 6.002, 7.526], [3.493, 7.612, 7.802], [7.584, 4.215, 12.874], [0.441, 7.893, 5.849], [5.853, 1.203, 6.334], [0.282, 7.858, 7.491], [1.754, 5.787, 7.592], [6.083, 5.442, 6.791], [9.967, 8.536, 11.513], [5.368, 0.441, 10.697], [0.398, 6.431, 8.301], [9.341, 2.633, 6.273], [6.578, 5.501, 10.757], [3.866, 2.814, 10.482], [2.081, 8.043, 5.578], [0.166, 2.857, 7.175], [4.703, 9.292, 6.168], [3.071, 4.092, 9.793], [6.062, 10.117, 6.68], [10.09, 9.16, 5.268], [8.459, 6.602, 12.23], [6.029, 2.026, 8.795], [5.75, 6.452, 14.805], [9.2, 10.286, 6.044], [0.754, 9.374, 9.405], [1.577, 3.682, 9.323], [0.489, 9.648, 10.949], [9.614, 5.577, 7.706], [10.276, 0.568, 11.225], [4.549, 1.744, 11.494], [9.72, 2.514, 9.624], [6.267, 6.156, 8.234], [5.376, 7.785, 10.172], [4.55, 5.86, 6.325], [2.222, 9.433, 14.099], [10.116, 6.56, 5.338], [7.469, 5.895, 6.018], [5.995, 3.833, 6.795], [8.076, 2.392, 7.253], [6.424, 0.58, 9.406], [4.352, 9.037, 12.778], [9.087, 5.544, 6.129], [9.061, 1.424, 10.614], [3.85, 4.76, 8.496], [1.858, 7.066, 12.422], [8.493, 4.918, 17.783], [7.984, 7.539, 9.854], [1.377, 5.998, 11.283], [6.465, 2.39, 7.277], [8.216, 2.021, 11.817], [0.683, 6.562, 9.874], [7.16, 5.629, 12.263], [10.162, 0.391, 15.335], [8.252, 5.886, 19.559], [4.644, 0.565, 21.722], [8.136, 1.827, 23.301], [6.569, 7.728, 15.478], [2.351, 7.135, 14.359], [1.225, 6.05, 19.695], [6.382, 2.978, 23.73], [9.982, 7.137, 19.56], [2.805, 8.821, 17.982], [9.882, 4.412, 22.199], [1.4, 5.395, 14.518], [4.643, 5.814, 21.717], [9.888, 0.536, 23.675], [1.132, 0.57, 21.718], [4.638, 7.074, 23.298], [2.233, 1.855, 14.97], [9.751, 9.881, 20.081], [9.891, 8.227, 23.728], [8.139, 8.543, 21.915], [4.64, 8.541, 21.91], [6.474, 9.955, 20.167], [6.381, 4.884, 19.953], [4.636, 1.827, 23.301], [9.774, 1.893, 19.62], [3.25, 1.915, 16.884], [8.518, 2.376, 17.209], [4.814, 0.561, 19.601], [4.72, 9.638, 18.067], [1.133, 1.827, 23.3], [1.962, 9.664, 11.563], [1.132, 3.294, 21.909], [1.135, 7.078, 23.295], [5.2, 1.559, 16.38], [6.374, 5.256, 15.722], [10.177, 3.372, 18.207], [6.392, 0.536, 23.673], [4.635, 3.288, 21.906], [2.885, 5.785, 23.66], [9.888, 9.664, 22.202], [8.131, 5.82, 21.718], [2.884, 4.408, 22.196], [8.133, 3.293, 21.911], [1.127, 5.818, 21.715], [2.872, 4.718, 20.17], [1.196, 5.047, 18.001], [2.854, 10.186, 19.916], [8.062, 0.752, 19.599], [1.345, 1.973, 18.171], [2.886, 8.225, 23.726], [7.715, 7.356, 18.332], [9.441, 8.626, 18.25], [2.665, 7.337, 19.326], [6.386, 5.785, 23.674], [6.482, 1.868, 19.244], [6.386, 8.226, 23.732], [9.32, 2.145, 15.322], [6.391, 9.66, 22.204], [8.143, 0.569, 21.72], [0.932, 0.562, 19.541], [8.182, 6.428, 16.29], [6.384, 4.412, 22.201], [9.056, 5.649, 14.78], [9.883, 2.978, 23.728], [2.886, 0.535, 23.669], [8.137, 7.074, 23.302], [2.884, 2.976, 23.726], [0.134, 3.393, 16.285], [9.915, 4.599, 20.011], [1.138, 8.544, 21.904], [9.882, 5.786, 23.67], [2.889, 9.66, 22.201], [0.875, 9.474, 18.22], [4.51, 5.475, 17.967], [6.309, 10.009, 16.44], [1.437, 0.206, 15.252], [10.394, 3.144, 13.879], [7.514, 2.04, 14.361], [8.102, 10.141, 17.894], [4.003, 2.145, 18.714], [2.461, 7.325, 16.552], [4.146, 6.572, 14.736], [10.161, 4.96, 13.559], [2.671, 10.424, 16.616], [1.505, 3.567, 15.04], [7.374, 9.029, 11.97], [4.54, 5.422, 19.774], [6.252, 3.478, 17.475], [5.628, 8.907, 11.541], [2.842, 5.503, 17.151], [9.545, 7.873, 16.463], [3.032, 3.897, 16.225]]}, "structure_after_r2SCAN": {"cell_angstrom": [10.5, 10.5, 29.0], "elements": "O O Si O O O O Si Si O O Si O O O Si O O Si Si Si O O Si O O O Si O O Si Si O O O O O Si Si O O O Si Si O O Si O O Si O O O O O O O O O Si O Si Si O O O O Si Si O O Si O Hf O Hf O Hf Hf O O Hf Hf O O O O Hf O O O O O O O Hf O Hf O Hf O Hf O O Hf O O Hf O O O Hf O Hf O O O O O Hf O O O Hf O O O O Hf Hf O Hf Hf Hf O O O Hf O O O O O Hf O O Nd Ga O O O O O O Ga O Ga O Ga Nd Ga Ga O O", "tags": "01110100010100111001001000001100110001001010111011101010000110101111011111221112112122221122211211111212211122222222111112111212122112122221122211111111111111111111", "positions_angstrom": [[2.293, 9.936, 7.244], [7.93, 0.506, 9.854], [8.367, 7.996, 11.387], [2.743, 5.245, 10.906], [10.026, 10.475, 7.449], [0.191, 5.136, 11.925], [7.614, 9.796, 6.14], [3.198, 8.731, 6.65], [0.568, 2.601, 8.717], [3.42, 1.015, 12.435], [9.346, 1.275, 5.352], [2.92, 9.984, 12.725], [1.461, 1.271, 8.725], [9.196, 4.045, 5.484], [5.616, 2.434, 12.377], [6.455, 6.768, 9.704], [5.96, 6.454, 13.272], [6.15, 9.936, 8.296], [1.002, 10.329, 8.144], [7.138, 2.685, 12.881], [3.392, 6.002, 7.526], [3.493, 7.612, 7.802], [7.394, 4.278, 12.967], [0.441, 7.893, 5.849], [5.853, 1.203, 6.334], [0.282, 7.858, 7.491], [1.754, 5.787, 7.592], [6.083, 5.442, 6.791], [9.872, 8.544, 11.505], [5.298, 0.437, 10.674], [0.398, 6.431, 8.301], [9.341, 2.633, 6.273], [6.447, 5.546, 10.811], [3.829, 2.824, 10.456], [2.081, 8.043, 5.578], [0.166, 2.857, 7.175], [4.703, 9.292, 6.168], [3.044, 4.113, 9.793], [6.062, 10.117, 6.68], [10.09, 9.16, 5.268], [8.351, 6.616, 12.267], [6.029, 2.026, 8.795], [5.612, 6.585, 14.864], [9.2, 10.286, 6.044], [0.712, 9.404, 9.418], [1.558, 3.7, 9.313], [0.386, 9.67, 10.954], [9.614, 5.577, 7.706], [10.171, 0.582, 11.263], [4.49, 1.746, 11.468], [9.716, 2.508, 9.607], [6.267, 6.156, 8.234], [5.29, 7.806, 10.13], [4.55, 5.86, 6.325], [2.14, 9.553, 14.13], [10.116, 6.56, 5.338], [7.469, 5.895, 6.018], [5.995, 3.833, 6.795], [8.076, 2.392, 7.253], [6.389, 0.579, 9.414], [4.233, 9.056, 12.759], [9.087, 5.544, 6.129], [9.003, 1.476, 10.619], [3.85, 4.76, 8.496], [1.844, 7.122, 12.424], [8.336, 5.122, 17.839], [7.907, 7.534, 9.878], [1.35, 6.039, 11.303], [6.465, 2.39, 7.277], [8.159, 2.197, 11.75], [0.678, 6.58, 9.872], [7.012, 5.69, 12.326], [10.063, 0.55, 15.393], [8.065, 6.111, 19.603], [4.44, 0.846, 21.772], [7.932, 2.107, 23.351], [6.383, 7.896, 15.528], [2.234, 7.258, 14.384], [1.023, 6.266, 19.732], [6.178, 3.258, 23.78], [9.791, 7.367, 19.599], [2.609, 9.027, 18.007], [9.678, 4.693, 22.249], [1.227, 5.566, 14.576], [4.439, 6.095, 21.767], [9.685, 0.817, 23.725], [0.929, 0.851, 21.768], [4.434, 7.355, 23.348], [2.114, 2.033, 14.956], [9.539, 10.114, 20.12], [9.688, 8.508, 23.778], [7.935, 8.823, 21.965], [4.437, 8.822, 21.96], [6.274, 10.201, 20.212], [6.183, 5.125, 20.002], [4.433, 2.107, 23.351], [9.581, 2.115, 19.613], [3.074, 2.114, 16.924], [8.3, 2.598, 17.212], [4.626, 0.804, 19.647], [4.53, 9.842, 18.133], [0.93, 2.108, 23.35], [1.842, 9.697, 11.599], [0.929, 3.575, 21.958], [0.931, 7.358, 23.345], [5.055, 1.76, 16.449], [6.243, 5.412, 15.798], [9.985, 3.593, 18.23], [6.189, 0.817, 23.723], [4.432, 3.569, 21.956], [2.682, 6.066, 23.71], [9.685, 9.945, 22.252], [7.928, 6.101, 21.768], [2.681, 4.688, 22.246], [7.93, 3.574, 21.96], [0.924, 6.098, 21.765], [2.673, 4.961, 20.219], [0.998, 5.268, 18.028], [2.665, 10.444, 19.962], [7.874, 0.971, 19.636], [1.218, 2.185, 18.249], [2.682, 8.505, 23.776], [7.53, 7.564, 18.367], [9.254, 8.841, 18.284], [2.448, 7.567, 19.358], [6.183, 6.066, 23.724], [6.312, 2.115, 19.334], [6.182, 8.507, 23.782], [9.167, 2.271, 15.377], [6.188, 9.941, 22.254], [7.94, 0.85, 21.77], [0.748, 0.783, 19.58], [8.042, 6.596, 16.338], [6.181, 4.692, 22.251], [8.9, 5.815, 14.819], [9.68, 3.259, 23.778], [2.682, 0.816, 23.718], [7.934, 7.355, 23.352], [2.681, 3.257, 23.776], [0.003, 3.506, 16.335], [9.729, 4.835, 20.066], [0.934, 8.825, 21.954], [9.679, 6.067, 23.72], [2.685, 9.941, 22.251], [0.691, 9.695, 18.26], [4.319, 5.634, 18.009], [6.099, 10.162, 16.522], [1.335, 0.38, 15.232], [10.212, 3.306, 13.929], [7.444, 2.024, 14.309], [7.891, 10.345, 17.918], [3.879, 2.402, 18.724], [2.324, 7.522, 16.578], [4.004, 6.651, 14.791], [10.006, 5.125, 13.583], [2.527, 10.621, 16.634], [1.34, 3.724, 15.058], [7.261, 9.031, 11.974], [4.348, 5.629, 19.817], [6.052, 3.648, 17.552], [5.518, 8.898, 11.529], [2.658, 5.678, 17.184], [9.401, 8.036, 16.529], [2.847, 4.069, 16.264]]}, "notes_on_the_results": {"known_limit": "Where our DFT code holds a lanthanide's 4f shell in the core, it uses pslibrary's PAW files with an added f projector. That projector was set by agreement with VASP, so a repeat in VASP isn't wholly independent. "}, "run_times": ["melt and quench of 2 cells with the learned potential PET-MAD, 64 runs (164 atoms): 2,640 to 5,559 s each on 4 vCPUs (AMD EPYC, Intel Xeon).", "r²SCAN relaxation in our DFT code, 128 runs (164 atoms): 117 to 1,167 s each on 16 vCPUs (AMD EPYC, Intel Xeon).", "HSE06 single point in our DFT code, 4 runs (164 atoms): 481 to 775 s each on 16 vCPUs (AMD EPYC, Intel Xeon)."]}